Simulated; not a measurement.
{"formula": "Rb2Be3Se4", "space_group": "Ibam", "property": "band gap", "method": {"name": "HSE06, without phonons or spin–orbit coupling, but for the values that name the coupling", "program": "dft", "known_error": "In our tests on 150 semiconductors to which it gave 1 to 4 eV, HSE06 missed the measured gap by 0.3 eV on average, and was up to about 1 eV too narrow in ionic ones."}, "notes": ["The change that spin–orbit coupling makes to the gap is from HSE06 made self-consistent with it.", "In our tests on 16 gaps under 4 eV, HSE06 with the coupling was 0.2 eV narrower than measured on average, and it can be 1 eV narrower in an ionic crystal.", "Coordinates of k are in the reciprocal axes of the conventional cell."], "values": {"band_gap_eV": 3.87, "gap_type": "indirect", "valence_top_at": "Γ", "conduction_bottom_at": "zone-boundary point k = (0, 0, 1)", "least_direct_gap_eV": 3.9, "least_direct_gap_at": "zone-boundary point k = (0, 0, 1)", "band_gap_with_spin_orbit_eV": 3.75, "least_direct_gap_with_spin_orbit_eV": 3.81}, "structure": {"cell": {"a": 5.517, "b": 10.903, "c": 13.787}, "sites": [["Rb", "8j", 0.2331, 0.3779, 0], ["Be", "4a", 0, 0, 0.25], ["Be", "8g", 0, 0.2639, 0.25], ["Se", "16k", 0.2268, 0.1314, 0.1601]], "relaxed_in": "r²SCAN", "starting_structure": "a calculated one from the Open Quantum Materials Database"}, "ground_state": {"method": "r²SCAN", "program": "dft", "energy_above_hull_meV_per_atom": 0, "band_gap_eV": 3.47, "magnetic_order": "none"}, "run_times": {"this_property": ["HSE06 single point with band energies, 2 runs (18 atoms): 34 s (24 k-points, bands at 2 k-points) and 36 s (16 k-points, bands at 4 k-points) on 16 vCPUs (Intel Xeon).", "r²SCAN+SOC single point with band energies (18 atoms, 24 k-points, with a search for the band edges over many further k-points): 38 s on 16 vCPUs (Intel Xeon).", "HSE06+SOC single point (18 atoms, 16 k-points): 2.3 min on 16 vCPUs (Intel Xeon).", "Together these used 66 vCPU-minutes."]}}